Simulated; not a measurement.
{"formula": "CoRhP", "space_group": "P4/nmm", "property": "magnetic ground state among collinear orders", "method": {"name": "r²SCAN", "program": "dft", "known_error": "On metals of V to Ni other than oxides and halides in our tests, it told rightly whether a magnet has a net moment or is an antiferromagnet in 82 of 96, made strong magnets' net moments 14% too large on average, and gave moments to 13 of 22 that have no magnetic order. Its competing phases and elements may have used any of our builds. Put on one zero, their energies agreed within 0.13 meV per atom in nine of ten, but about one magnetic run in fifty ended in another state."}, "notes": ["The moments are spins alone, and a site's is that within a sphere whose radius is about 0.4 of its atom's shortest bond.", "r²SCAN puts the magnetic metals Cr, Fe and Co too low in energy beside many of their compounds, so one that has been made can seem unstable, most of all where that element is among its competing phases.", "Plain r²SCAN's moments in the antiferromagnetic metals that we tested were about right where the measured ones are large, but 1 to 2 μB too high where those are about 2 μB or less. Plain r²SCAN also gives moments, small or large, to many metals that have no magnetic order."], "caution": "Some of these results are doubtful; see the notes after them.", "structure": {"origin_choice": 2, "cell": {"a": 3.531, "c": 5.681}, "sites": [["Co", "2a", 0.75, 0.25, 0], ["Rh", "2c", 0.25, 0.25, 0.3712], ["P", "2c", 0.25, 0.25, 0.765]], "relaxed_in": "r²SCAN", "starting_structure": "a calculated one from the Alexandria database"}, "values": {"magnetic_order": "antiferromagnetic", "kind_of_order_is_decided_in_this_method": true, "net_moment_μB_per_formula_unit": 0.0, "site_moments_μB": {"Co": [0.54, -0.54], "Rh": [0.07, -0.07]}, "list_of_orders": [{"order": "the ground state's order (spins opposed in none of the Co–Co pairs at 2.49 Å and all at 5.71 Å)", "energy_meV_per_magnetic_atom": -5.3}, {"order": "spins opposed in half of the Co–Co pairs at 2.49 Å and all at 5.71 Å (0.3 μB on Co)", "energy_meV_per_magnetic_atom": -1.9}, {"order": "parallel spins (0.2 μB on Co)", "energy_meV_per_magnetic_atom": 0}]}, "ground_state": {"method": "r²SCAN", "program": "dft", "energy_above_hull_meV_per_atom": 47}, "notes_on_the_results": {"notes": ["By their coarse meshes of k-points, the list's energies can be several meV off.", "Spins are parallel out to 5.58 Å, and opposed in all of the Co–Co pairs at 5.68 Å and in all at 6.21 Å. The spins form alternating (001) layers, 5.7 Å apart.", "This is the lowest state found from ten collinear starts. The list's distances and energies, per Co, are from rougher runs with fewer k-points, on the structure relaxed from parallel spins. With the two compared states relaxed and with the full k-points, this state lies 9.3 meV per Co below the state without moments."]}}